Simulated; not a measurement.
{"formula": "Zr2ON2", "space_group": "P1", "property": "electric field gradients and quadrupole couplings", "method": {"name": "r²SCAN", "program": "dft", "known_error": "In our tests on 74 crystals, 83 quadrupole couplings of various elements lay typically 10% from the measured ones, and within 25% four times in five, though small ones can be far off."}, "notes": ["The gradients are for atoms at rest. Vzz is the tensor's principal value of largest size. A coupling is the size of eQVzz/h, for the isotope's tabulated quadrupole moment Q (Stone, IAEA, INDC(NDS)-0833, 2021). A site's number counts its element's sites in the structure's order.", "The remaining notes are on the crystal's structure and ground state.", "The gap in r²SCAN is typically 20 to 30% too narrow, by our tests."], "caution": "Some of these results are doubtful; see the notes after them.", "structure": {"cell": {"a": 8.784, "b": 8.788, "c": 8.79, "alpha": 109.63, "beta": 109.41, "gamma": 109.35}, "sites": [["Zr", "1a", 0, 0, 0], ["Zr", "1a", 0.0012, 0.4944, 0.5106], ["Zr", "1a", 0.0302, 0.2719, 0.8198], ["Zr", "1a", 0.21, 0.2385, 0.5383], ["Zr", "1a", 0.2387, 0.0142, 0.7858], ["Zr", "1a", 0.2442, 0.5279, 0.2992], ["Zr", "1a", 0.2882, 0.8159, 0.0389], ["Zr", "1a", 0.4627, 0.7696, 0.749], ["Zr", "1a", 0.4892, 0.0564, 0.5672], ["Zr", "1a", 0.5119, 0.5708, 0.0764], ["Zr", "1a", 0.529, 0.2729, 0.3287], ["Zr", "1a", 0.7157, 0.7443, 0.5426], ["Zr", "1a", 0.7391, 0.5291, 0.7797], ["Zr", "1a", 0.7413, 0.0186, 0.2923], ["Zr", "1a", 0.7876, 0.3154, 0.0439], ["Zr", "1a", 0.9616, 0.7697, 0.2564], ["O", "1a", 0.0242, 0.7512, 0.0315], ["O", "1a", 0.2342, 0.5567, 0.0456], ["O", "1a", 0.2908, 0.3005, 0.824], ["O", "1a", 0.4725, 0.4809, 0.2714], ["O", "1a", 0.5227, 0.0641, 0.8366], ["O", "1a", 0.7342, 0.2477, 0.2363], ["O", "1a", 0.7813, 0.2852, 0.7797], ["O", "1a", 0.9894, 0.0372, 0.2551], ["N", "1a", 0.0071, 0.2542, 0.0601], ["N", "1a", 0.0186, 0.5684, 0.2999], ["N", "1a", 0.2052, 0.7559, 0.7557], ["N", "1a", 0.2159, 0.9833, 0.5178], ["N", "1a", 0.2618, 0.49, 0.5256], ["N", "1a", 0.2816, 0.0721, 0.0606], ["N", "1a", 0.4769, 0.3012, 0.5524], ["N", "1a", 0.4851, 0.7976, 0.5154], ["N", "1a", 0.5129, 0.0191, 0.324], ["N", "1a", 0.5205, 0.7866, 0.0185], ["N", "1a", 0.7003, 0.5104, 0.012], ["N", "1a", 0.72, 0.7672, 0.8053], ["N", "1a", 0.7611, 0.7989, 0.3323], ["N", "1a", 0.7878, 0.5335, 0.556], ["N", "1a", 0.974, 0.2637, 0.5613], ["N", "1a", 0.9777, 0.9957, 0.742]], "relaxed_in": "r²SCAN", "starting_structure": "a calculated one from the Materials Project"}, "values": {"sites": {"Zr1": {"Vzz_1e21_V_per_m2": -4.71, "asymmetry": 0.42, "isotope": "91Zr", "quadrupole_coupling_size_MHz": 20.1, "highest_NQR_line_MHz": 5.83}, "Zr2": {"Vzz_1e21_V_per_m2": -6.88, "asymmetry": 0.71, "isotope": "91Zr", "quadrupole_coupling_size_MHz": 29.3, "highest_NQR_line_MHz": 8.12}, "Zr3": {"Vzz_1e21_V_per_m2": -9.82, "asymmetry": 0.48, "isotope": "91Zr", "quadrupole_coupling_size_MHz": 41.8, "highest_NQR_line_MHz": 12.0}, "Zr4": {"Vzz_1e21_V_per_m2": 11.6, "asymmetry": 0.92, "isotope": "91Zr", "quadrupole_coupling_size_MHz": 49.2, "highest_NQR_line_MHz": 13.2}, "Zr5": {"Vzz_1e21_V_per_m2": 12.9, "asymmetry": 0.34, "isotope": "91Zr", "quadrupole_coupling_size_MHz": 54.9, "highest_NQR_line_MHz": 16.1}, "Zr6": {"Vzz_1e21_V_per_m2": 12.2, "asymmetry": 0.49, "isotope": "91Zr", "quadrupole_coupling_size_MHz": 52.0, "highest_NQR_line_MHz": 15.0}, "Zr7": {"Vzz_1e21_V_per_m2": -7.57, "asymmetry": 0.36, "isotope": "91Zr", "quadrupole_coupling_size_MHz": 32.2, "highest_NQR_line_MHz": 9.43}, "Zr8": {"Vzz_1e21_V_per_m2": 10.1, "asymmetry": 0.82, "isotope": "91Zr", "quadrupole_coupling_size_MHz": 43.2, "highest_NQR_line_MHz": 11.8}, "Zr9": {"Vzz_1e21_V_per_m2": 9.33, "asymmetry": 0.8, "isotope": "91Zr", "quadrupole_coupling_size_MHz": 39.7, "highest_NQR_line_MHz": 10.9}, "Zr10": {"Vzz_1e21_V_per_m2": -5.82, "asymmetry": 0.67, "isotope": "91Zr", "quadrupole_coupling_size_MHz": 24.8, "highest_NQR_line_MHz": 6.93}, "Zr11": {"Vzz_1e21_V_per_m2": -11.6, "asymmetry": 0.69, "isotope": "91Zr", "quadrupole_coupling_size_MHz": 49.3, "highest_NQR_line_MHz": 13.7}, "Zr12": {"Vzz_1e21_V_per_m2": -6.06, "asymmetry": 0.35, "isotope": "91Zr", "quadrupole_coupling_size_MHz": 25.8, "highest_NQR_line_MHz": 7.56}, "Zr13": {"Vzz_1e21_V_per_m2": 13.3, "asymmetry": 0.31, "isotope": "91Zr", "quadrupole_coupling_size_MHz": 56.6, "highest_NQR_line_MHz": 16.7}, "Zr14": {"Vzz_1e21_V_per_m2": 13.0, "asymmetry": 0.34, "isotope": "91Zr", "quadrupole_coupling_size_MHz": 55.2, "highest_NQR_line_MHz": 16.2}, "Zr15": {"Vzz_1e21_V_per_m2": -6.93, "asymmetry": 0.65, "isotope": "91Zr", "quadrupole_coupling_size_MHz": 29.5, "highest_NQR_line_MHz": 8.28}, "Zr16": {"Vzz_1e21_V_per_m2": 7.41, "asymmetry": 0.97, "isotope": "91Zr", "quadrupole_coupling_size_MHz": 31.5, "highest_NQR_line_MHz": 8.38}, "O1": {"Vzz_1e21_V_per_m2": 1.62, "asymmetry": 0.42, "isotope": "17O", "quadrupole_coupling_size_MHz": 1.0, "highest_NQR_line_MHz": 0.291}, "O2": {"Vzz_1e21_V_per_m2": 1.5, "asymmetry": 0.94, "isotope": "17O", "quadrupole_coupling_size_MHz": 0.928, "highest_NQR_line_MHz": 0.248}, "O3": {"Vzz_1e21_V_per_m2": 1.71, "asymmetry": 0.58, "isotope": "17O", "quadrupole_coupling_size_MHz": 1.06, "highest_NQR_line_MHz": 0.301}, "O4": {"Vzz_1e21_V_per_m2": 1.82, "asymmetry": 0.6, "isotope": "17O", "quadrupole_coupling_size_MHz": 1.13, "highest_NQR_line_MHz": 0.318}, "O5": {"Vzz_1e21_V_per_m2": 1.88, "asymmetry": 0.46, "isotope": "17O", "quadrupole_coupling_size_MHz": 1.16, "highest_NQR_line_MHz": 0.336}, "O6": {"Vzz_1e21_V_per_m2": 1.79, "asymmetry": 0.8, "isotope": "17O", "quadrupole_coupling_size_MHz": 1.11, "highest_NQR_line_MHz": 0.302}, "O7": {"Vzz_1e21_V_per_m2": 2.22, "asymmetry": 0.55, "isotope": "17O", "quadrupole_coupling_size_MHz": 1.38, "highest_NQR_line_MHz": 0.392}, "O8": {"Vzz_1e21_V_per_m2": 1.41, "asymmetry": 0.79, "isotope": "17O", "quadrupole_coupling_size_MHz": 0.873, "highest_NQR_line_MHz": 0.239}, "N1": {"Vzz_1e21_V_per_m2": 1.08, "asymmetry": 0.96, "Vzz_axis": "at 75° to its shortest bond (to Zr)", "isotope": "14N", "quadrupole_coupling_size_MHz": 0.533, "highest_NQR_line_MHz": 0.528}, "N2": {"Vzz_1e21_V_per_m2": 1.75, "asymmetry": 0.44, "Vzz_axis": "at 68° to its shortest bond (to Zr)", "isotope": "14N", "quadrupole_coupling_size_MHz": 0.863, "highest_NQR_line_MHz": 0.742}, "N3": {"Vzz_1e21_V_per_m2": -1.18, "asymmetry": 0.71, "Vzz_axis": "at 32° to its shortest bond (to Zr)", "isotope": "14N", "quadrupole_coupling_size_MHz": 0.585, "highest_NQR_line_MHz": 0.543}, "N4": {"Vzz_1e21_V_per_m2": 1.02, "asymmetry": 0.91, "Vzz_axis": "at 35° to its shortest bond (to Zr)", "isotope": "14N", "quadrupole_coupling_size_MHz": 0.503, "highest_NQR_line_MHz": 0.492}, "N5": {"Vzz_1e21_V_per_m2": 1.36, "asymmetry": 0.93, "Vzz_axis": "at 63° to its shortest bond (to Zr)", "isotope": "14N", "quadrupole_coupling_size_MHz": 0.672, "highest_NQR_line_MHz": 0.66}, "N6": {"Vzz_1e21_V_per_m2": 1.26, "asymmetry": 0.69, "Vzz_axis": "at 28° to its shortest bond (to Zr)", "isotope": "14N", "quadrupole_coupling_size_MHz": 0.624, "highest_NQR_line_MHz": 0.576}, "N7": {"Vzz_1e21_V_per_m2": -1.39, "asymmetry": 0.71, "Vzz_axis": "at 65° to its shortest bond (to Zr)", "isotope": "14N", "quadrupole_coupling_size_MHz": 0.688, "highest_NQR_line_MHz": 0.639}, "N8": {"Vzz_1e21_V_per_m2": 1.39, "asymmetry": 0.34, "Vzz_axis": "at 67° to its shortest bond (to Zr)", "isotope": "14N", "quadrupole_coupling_size_MHz": 0.688, "highest_NQR_line_MHz": 0.574}, "N9": {"Vzz_1e21_V_per_m2": -1.34, "asymmetry": 0.97, "Vzz_axis": "at 42° to its shortest bond (to Zr)", "isotope": "14N", "quadrupole_coupling_size_MHz": 0.663, "highest_NQR_line_MHz": 0.658}, "N10": {"Vzz_1e21_V_per_m2": 1.12, "asymmetry": 0.74, "Vzz_axis": "at 31° to its shortest bond (to Zr)", "isotope": "14N", "quadrupole_coupling_size_MHz": 0.554, "highest_NQR_line_MHz": 0.518}, "N11": {"Vzz_1e21_V_per_m2": -1.09, "asymmetry": 0.95, "Vzz_axis": "at 36° to its shortest bond (to Zr)", "isotope": "14N", "quadrupole_coupling_size_MHz": 0.537, "highest_NQR_line_MHz": 0.53}, "N12": {"Vzz_1e21_V_per_m2": 1.25, "asymmetry": 0.83, "Vzz_axis": "at 66° to its shortest bond (to Zr)", "isotope": "14N", "quadrupole_coupling_size_MHz": 0.618, "highest_NQR_line_MHz": 0.591}, "N13": {"Vzz_1e21_V_per_m2": 1.13, "asymmetry": 0.45, "Vzz_axis": "at 68° to its shortest bond (to Zr)", "isotope": "14N", "quadrupole_coupling_size_MHz": 0.557, "highest_NQR_line_MHz": 0.48}, "N14": {"Vzz_1e21_V_per_m2": 1.45, "asymmetry": 0.41, "Vzz_axis": "at 65° to its shortest bond (to Zr)", "isotope": "14N", "quadrupole_coupling_size_MHz": 0.719, "highest_NQR_line_MHz": 0.612}, "N15": {"Vzz_1e21_V_per_m2": 1.23, "asymmetry": 0.62, "Vzz_axis": "at 75° to its shortest bond (to Zr)", "isotope": "14N", "quadrupole_coupling_size_MHz": 0.606, "highest_NQR_line_MHz": 0.549}, "N16": {"Vzz_1e21_V_per_m2": 0.92, "asymmetry": 0.56, "Vzz_axis": "at 19° to its shortest bond (to Zr)", "isotope": "14N", "quadrupole_coupling_size_MHz": 0.453, "highest_NQR_line_MHz": 0.403}}}, "ground_state": {"method": "r²SCAN", "program": "dft", "energy_above_hull_meV_per_atom": 0, "magnetic_order": "none"}, "notes_on_the_results": {"notes": ["By Löwdin's projections, N14's p orbital along the axis of Vzz holds 1.41 electrons, and the two across it 1.45 each on average; N2's p orbital along the axis of Vzz holds 1.40 electrons, and the two across it 1.44 each on average; N7's p orbital along the axis of Vzz holds 1.45 electrons, and the two across it 1.42 each on average. These counts move charge from anions to cations, so they compare only between sites with like neighbours, and to about 0.03 electron. In our tests an imbalance of under 0.2 electron followed the gradient poorly.", "Where the asymmetry is near 1, Vzz's sign and axis say little."]}, "run_times": {"this_property": ["r²SCAN single point with electric field gradients (40 atoms, 96 k-points): 47 s on 16 vCPUs (AMD EPYC).", "r²SCAN single point (40 atoms, 96 k-points): 89 s on 16 vCPUs (AMD EPYC).", "Together these used 36 vCPU-minutes."]}}